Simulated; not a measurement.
{"formula": "Hf4Pd15Au", "space_group": "P4/mmm", "property": "optical response and colour of a metal", "method": {"name": "r²SCAN", "program": "dft", "known_error": "In our tests on 21 metals, its reflectance near 633 nm missed the measured one by 4 percentage points in the median, but by 19 to 28 in copper, TiN and AuAl₂, and in an earlier test by 38 in VN."}, "notes": ["The spectrum is that of independent particles, without local fields or spin–orbit coupling. The free electrons' damping isn't calculated, but taken as 0.1 eV. The transitions between bands are smeared by 0.1 eV, and their lifetimes, which would smooth peaks and dips, are left out.", "A reflectance is a flat surface's at normal incidence, and the colour is that of its mirror reflection in daylight. They and ε are means over polarisations. The film is free-standing and has that mean ε, and the sunlight is AM1.5G. The sphere is far smaller than the wavelength, and a value for a range is a mean over photon energy.", "The lowest plasmon is taken as the first energy at which ε₁ rises through zero with an ε₂ under 2, or under 5 if that zero is sharp. The strongest peak of energy loss can lie far higher. Over 8 eV ε₁ often grazes zero, so the plasmon can be many eV wide, and another zero could have counted. Its energy hasn't been tested against measurement."], "values": {"unscreened_plasma_energy_of_free_electrons_eV": 3.48, "least_unscreened_plasma_energy_over_polarisations_eV": 2.34, "polarisation_of_plasmon_and_onset": "across c", "lowest_plasmon_eV": 9.48, "interband_onset_eV": null, "reflectance_percent": {"450 nm": 62, "550 nm": 60, "633 nm": 54, "650 nm": 53}, "permittivity_at_633_nm": {"ε1": 24, "ε2": 27}, "interband_ε2": {"0.5 eV": 20, "0.75 eV": 19, "1 eV": 16, "1.25 eV": 17, "1.5 eV": 17, "2 eV": 29, "3 eV": 21, "5 eV": 8.0}, "colour_CIELAB": {"L*": 82, "a*": -4, "b*": -2, "C*": 4}, "sunlight_absorbed_by_an_opaque_piece_percent": 46, "daylight_through_a_10_nm_film_percent": 10, "width_of_hyperbolic_range_eV": 0.0, "absorption_of_a_small_sphere_in_water_um2_per_um3": {"400 to 700 nm": 8.1, "700 to 1350 nm": 3.3}, "mean_interband_ε2_from_800_to_2500_nm": 17}, "structure": {"cell": {"a": 3.978, "c": 19.924}, "sites": [["Hf", "2g", 0, 0, 0.1962], ["Hf", "2g", 0, 0, 0.3994], ["Pd", "1c", 0.5, 0.5, 0], ["Pd", "2e", 0, 0.5, 0.5], ["Pd", "2h", 0.5, 0.5, 0.2025], ["Pd", "2h", 0.5, 0.5, 0.4006], ["Pd", "4i", 0, 0.5, 0.1035], ["Pd", "4i", 0, 0.5, 0.3014], ["Au", "1a", 0, 0, 0]], "relaxed_in": "r²SCAN", "starting_structure": "a guess, made by putting other elements into another crystal's structure, and relaxing or resizing it with learned potentials"}, "ground_state": {"method": "r²SCAN", "program": "dft", "energy_above_hull_meV_per_atom": 0, "magnetic_order": "none"}, "notes_on_the_results": {"notes": ["The free electrons' plasma energy is 3.48 eV (3.9 across c and 2.3 along c). The plasmon is given for light polarised across c, where the crystal conducts best. That polarisation's ε₁ first rises through zero at 0.80 eV, but with an ε₂ of 18 that is too damped to count as a plasmon. The lowest zero that is sharp, or has little loss, is the plasmon at 9.48 eV.", "Up to 8 eV, the mean ε₂ of the transitions between bands has a local peak of 40 at 2.4 eV. For light polarised across c, the ε₂ of the transitions between bands is already over 1 at 0.3 eV, the lowest energy that is looked at, so no onset is given. A clear window, in which it stays under 1 just above the plasmon, is looked for only where the plasmon lies under 5 eV.", "At 633 nm, depending on the polarisation, it reflects 53% across c and 57% along c, a contrast of 4 points.", "The absorption of a small sphere of it in water has no strong, clear peak between 0.5 and 5 eV, but rises to 66 μm² per μm³ by 5 eV. The sphere's plasmon needs ε₁ near −3.5 and a small ε₂.", "From 0.31 eV to 0.79 eV, ε₁ is negative for one polarisation and positive for another. But to count as hyperbolic it has to be larger in size than ε₂ in both, and no such range is 0.05 eV wide. Within that stretch it comes nearest at 0.63 eV, where ε is −8.5 + 20i across c and 11 + 30i along c."]}, "run_times": {"this_property": ["r²SCAN single point with independent-particle optics (20 atoms, 256 k-points, 128-point k-mesh for the optics, 388 bands, k·p interpolation between the k-points): 2.2 min on 16 vCPUs (Intel Xeon)."]}}